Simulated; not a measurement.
{"material": "Zn(0001) on Ga-ended Ti₂GaC(0001) (211 MAX structure)", "family": "metal films on conducting carbides and nitrides", "design": {"metal": "Zn(0001)", "substrate": "Ti2GaC(0001):Ga"}, "interface": "Zn(0001) on Ga-ended Ti₂GaC(0001) (211 MAX structure)", "metal_structure": "hcp", "model": "A clean film on a clean face, at 0 K. It is strained to a common cell with at least six of its atoms to a layer, and never to a smaller one or a multiple of that, even where the two lattices match, so it usually meets the face at many different sites. The work of adhesion is the work to part them, or twice the metal's surface energy if that is less. The contact angle follows from it by the Young–Dupré equation.", "method": "r²SCAN+rVV10 with PAW at 450 eV, in the DFT code. The learned potential PET-MAD searched for the face's reconstruction and the film's placing, and DFT relaxed the lowest that it found, with the ceramic's lower half held and the film's outer layers rigid. There is no dipole correction. The metal's surface energy is for the film's own strain, by r²SCAN+rVV10, with its own PAW datasets and a smooth cutoff centred on 360 eV. The crystal was strained in the plane as the film is, and its planes' spacing was relaxed. A slab of eight such planes, with one cell in the plane and so no room to reconstruct, was relaxed, and counted from that crystal. With no strain that method gives 0.58 J/m², against 0.58 at 450 eV in the DFT code. Each material's crystal, the ceramic's surface energy and an insulator's band edges were calculated once beforehand, and aren't among this design's timed runs. The crystals and edges are from the DFT code, and a surface energy whose method isn't given above is from the DFT code.", "check_against_measurements": {"summary": "The work of adhesion was compared with published wetting, mostly read at second hand (Samsonov 1980, Xiao 1996, Nicholas 1998, Frage 2002, and others). Nearly all is of liquid drops, whose works were divided by 0.78, the median ratio of the liquids' measured tensions to the calculated surface energies. Only six pairs on these crystals were scored, too few for a verdict. Changes between Ag, Cu, Co and Ni on TiN were 0.89 J/m² off, against 1.68 for predicting none. The one change of substrate was 2.7 J/m² off, against a single doubtful angle for Co on ZrN, so the least change is supported only for a change of metal. On TiN and TiC, Ag, Cu, Co and Sn came out 0.5 to 1.2 J/m² too high. Pairs that reacted in the laboratory or were disputed were left out, though some are allowed here, such as Co on TiC. The angle was not scored, and the height is unchecked. Those six are all on the rock salt structure. Two that were found later, Cu on Mo₂C and Ag on Ti₂SnC, were missed by 0.1 and 0.2 J/m². The second was calculated to wet fully, so its value is just twice silver's surface energy. The other structures are unchecked, as are films of Sb, Bi and compounds.", "properties": {"work of adhesion": {"bar": "missed, with an error in a change of 1.30 J/m² where at most 0.45 was allowed, on 4 independent changes where 8 were needed", "least_change_taken_as_resolved": "1.5 J/m²"}}}, "warnings": ["This face's ending names its highest atoms, or an ionic crystal's highest cation, which needn't make up its whole outer plane."], "caution": "Some of these results are doubtful; see the notes after them.", "work_of_adhesion_J_per_m2": 1.31, "work_to_part_J_per_m2": 1.82, "work_to_part_before_sides_relax_J_per_m2": 1.91, "work_to_part_by_PET_MAD_J_per_m2": 1.46, "given_back_as_sides_relax_J_per_m2": {"film": 0.08, "ceramic": 0.01}, "contact_angle_degrees": 0, "metal_surface_energy_J_per_m2": 0.65, "ceramic_surface_energy_mean_of_both_faces_J_per_m2": 2.48, "first_layer_above_highest_ceramic_atom_angstrom": 2.27, "first_layer_to_nearest_ceramic_atom": {"Zn–Ti": {"least_angstrom": 4.3, "mean_angstrom": 4.57, "film_atoms": 9, "film_atoms_near_the_least": 6, "near_means_within_angstrom": 0.35}, "Zn–C": {"least_angstrom": 5.58, "mean_angstrom": 5.7, "film_atoms": 9, "film_atoms_near_the_least": 9, "near_means_within_angstrom": 0.35}, "Zn–Ga": {"least_angstrom": 2.48, "mean_angstrom": 2.58, "film_atoms": 9, "film_atoms_near_the_least": 9, "near_means_within_angstrom": 0.35}}, "in_the_top_angstrom_of_a_cell_of_the_bare_face": "1 Ga", "area_angstrom2": 56.8, "film_principal_strains": [0.0314, 0.0314], "angle_as_laid_between_film_shortest_in_plane_bond_and_face_shortest_repeat_degrees": 19.1, "k_mesh": [4, 4, 1], "crystals": ["Ti₂GaC is indexed in P63/mmc, with a = 3.061 Å, c = 13.313 Å, as DFT relaxed it. It started from the Materials Project's entry mp-12537, which PET-MAD relaxed first."], "structure_relaxed_by_PET_MAD": {"cell_angstrom": [[-7.653, 2.651, 0.0], [1.531, -7.953, 0.0], [0.0, 0.0, 31.199]], "elements": ["Ti", "Ti", "Ti", "Ti", "Ti", "Ti", "Ti", "C", "C", "C", "C", "C", "C", "C", "Ti", "Ti", "Ti", "Ti", "Ti", "Ti", "Ti", "Ga", "Ga", "Ga", "Ga", "Ga", "Ga", "Ga", "Ti", "Ti", "Ti", "Ti", "Ti", "Ti", "Ti", "C", "C", "C", "C", "C", "C", "C", "Ti", "Ti", "Ti", "Ti", "Ti", "Ti", "Ti", "Ga", "Ga", "Ga", "Ga", "Ga", "Ga", "Ga", "Zn", "Zn", "Zn", "Zn", "Zn", "Zn", "Zn", "Zn", "Zn", "Zn", "Zn", "Zn", "Zn", "Zn", "Zn", "Zn", "Zn", "Zn", "Zn", "Zn", "Zn", "Zn", "Zn", "Zn", "Zn", "Zn", "Zn", "Zn", "Zn", "Zn", "Zn", "Zn", "Zn", "Zn", "Zn", "Zn"], "positions_angstrom": [[-1.531, -4.419, 5.5], [-3.062, -1.768, 5.5], [-4.592, 0.883, 5.5], [-6.123, -1.768, 5.5], [-0.001, -1.768, 5.5], [-0.001, -7.07, 5.5], [-4.592, -4.419, 5.5], [-3.062, -5.303, 6.615], [-4.593, -2.652, 6.615], [-6.124, -0.0, 6.615], [-0.001, -5.303, 6.615], [-1.532, -2.652, 6.615], [-3.062, -0.0, 6.615], [-0.001, -0.0, 6.615], [-3.062, -3.535, 7.781], [-4.593, -0.884, 7.781], [-6.124, 1.767, 7.781], [-0.001, -3.535, 7.781], [-1.532, -0.884, 7.781], [-1.532, -6.186, 7.781], [-6.124, -3.535, 7.781], [-1.531, -4.418, 9.956], [-3.061, -1.767, 9.956], [-4.592, 0.884, 9.956], [-6.122, -1.767, 9.956], [0.0, -1.767, 9.956], [0.0, -7.07, 9.956], [-4.592, -4.418, 9.956], [-3.062, -3.536, 12.139], [-4.59, -0.883, 12.142], [-6.12, 1.765, 12.136], [0.002, -3.532, 12.137], [-1.534, -0.883, 12.137], [-1.528, -6.189, 12.138], [-6.118, -3.532, 12.136], [-3.059, -5.308, 13.282], [-4.592, -2.653, 13.29], [-6.12, 0.002, 13.29], [0.005, -5.301, 13.278], [-1.534, -2.652, 13.281], [-3.059, -0.003, 13.294], [-7.652, 2.65, 13.275], [-1.526, -4.422, 14.428], [-3.063, -1.775, 14.436], [-4.586, 0.888, 14.436], [-6.124, -1.76, 14.432], [-0.015, -1.759, 14.427], [0.014, -7.062, 14.428], [-4.591, -4.431, 14.432], [-3.057, -3.728, 16.605], [-4.634, -0.87, 16.598], [-6.178, 1.736, 16.58], [-0.103, -3.437, 16.596], [-1.579, -0.875, 16.58], [-1.353, -6.144, 16.6], [-6.066, -3.481, 16.588], [-6.184, -9.215, 19.032], [-7.233, -3.943, 18.829], [-3.666, -10.118, 18.824], [-6.699, -6.634, 18.876], [-4.608, -4.81, 18.764], [-8.734, -8.407, 18.988], [-4.102, -7.486, 18.81], [-9.705, -3.096, 18.976], [-9.24, -5.776, 18.781], [-8.18, -2.764, 21.117], [-7.723, -5.37, 21.06], [-5.618, -3.684, 21.055], [-7.231, -8.048, 21.127], [-5.194, -6.332, 21.056], [-10.788, -1.96, 21.103], [-4.618, -8.972, 21.092], [-10.276, -4.575, 21.073], [-9.746, -7.192, 21.076], [-6.178, -9.261, 23.329], [-7.198, -3.959, 23.329], [-3.627, -10.144, 23.329], [-6.688, -6.61, 23.329], [-4.647, -4.842, 23.329], [-8.729, -8.377, 23.329], [-4.137, -7.493, 23.329], [-9.749, -3.075, 23.329], [-9.239, -5.726, 23.329], [-8.219, -2.78, 25.699], [-7.708, -5.431, 25.699], [-5.668, -3.664, 25.699], [-7.198, -8.082, 25.699], [-5.158, -6.315, 25.699], [-10.77, -1.897, 25.699], [-4.647, -8.966, 25.699], [-10.26, -4.548, 25.699], [-9.749, -7.199, 25.699]]}, "structure_relaxed_by_DFT": {"cell_angstrom": [[-7.653, 2.651, 0.0], [1.531, -7.953, 0.0], [0.0, 0.0, 31.199]], "elements": ["Ti", "Ti", "Ti", "Ti", "Ti", "Ti", "Ti", "C", "C", "C", "C", "C", "C", "C", "Ti", "Ti", "Ti", "Ti", "Ti", "Ti", "Ti", "Ga", "Ga", "Ga", "Ga", "Ga", "Ga", "Ga", "Ti", "Ti", "Ti", "Ti", "Ti", "Ti", "Ti", "C", "C", "C", "C", "C", "C", "C", "Ti", "Ti", "Ti", "Ti", "Ti", "Ti", "Ti", "Ga", "Ga", "Ga", "Ga", "Ga", "Ga", "Ga", "Zn", "Zn", "Zn", "Zn", "Zn", "Zn", "Zn", "Zn", "Zn", "Zn", "Zn", "Zn", "Zn", "Zn", "Zn", "Zn", "Zn", "Zn", "Zn", "Zn", "Zn", "Zn", "Zn", "Zn", "Zn", "Zn", "Zn", "Zn", "Zn", "Zn", "Zn", "Zn", "Zn", "Zn", "Zn", "Zn"], "positions_angstrom": [[-1.531, -4.419, 5.5], [-3.062, -1.768, 5.5], [-4.592, 0.883, 5.5], [-6.123, -1.768, 5.5], [-0.001, -1.768, 5.5], [-0.001, -7.07, 5.5], [-4.592, -4.419, 5.5], [-3.062, -5.303, 6.615], [-4.593, -2.652, 6.615], [-6.124, -0.0, 6.615], [-0.001, -5.303, 6.615], [-1.532, -2.652, 6.615], [-3.062, -0.0, 6.615], [-0.001, -0.0, 6.615], [-3.062, -3.535, 7.781], [-4.593, -0.884, 7.781], [-6.124, 1.767, 7.781], [-0.001, -3.535, 7.781], [-1.532, -0.884, 7.781], [-1.532, -6.186, 7.781], [-6.124, -3.535, 7.781], [-1.531, -4.418, 9.956], [-3.061, -1.767, 9.956], [-4.592, 0.884, 9.956], [-6.122, -1.767, 9.956], [0.0, -1.767, 9.956], [0.0, -7.07, 9.956], [-4.592, -4.418, 9.956], [-3.066, -3.536, 12.149], [-4.593, -0.884, 12.15], [-6.126, 1.764, 12.146], [-0.001, -3.533, 12.15], [-1.538, -0.882, 12.147], [-1.53, -6.189, 12.148], [-6.121, -3.533, 12.147], [-3.063, -5.305, 13.285], [-4.594, -2.654, 13.296], [-6.127, 0.003, 13.295], [0.003, -5.299, 13.288], [-1.539, -2.651, 13.287], [-3.061, 0.001, 13.298], [-7.657, 2.652, 13.283], [-1.533, -4.422, 14.421], [-3.068, -1.77, 14.434], [-4.598, 0.885, 14.429], [-6.117, -1.766, 14.433], [-0.019, -1.76, 14.424], [0.011, -7.058, 14.429], [-4.596, -4.434, 14.428], [-3.063, -3.655, 16.57], [-4.585, -0.822, 16.594], [-6.159, 1.68, 16.573], [-0.076, -3.482, 16.566], [-1.626, -0.859, 16.576], [-1.453, -6.191, 16.578], [-6.04, -3.484, 16.583], [-6.182, -9.259, 18.996], [-7.273, -3.969, 18.792], [-3.674, -10.09, 18.829], [-6.65, -6.671, 18.824], [-4.608, -4.766, 18.712], [-8.716, -8.385, 18.966], [-4.077, -7.47, 18.843], [-9.728, -3.079, 18.969], [-9.238, -5.794, 18.851], [-8.188, -2.785, 21.082], [-7.701, -5.406, 21.036], [-5.645, -3.684, 21.029], [-7.206, -8.055, 21.076], [-5.175, -6.309, 21.04], [-10.787, -1.93, 21.068], [-4.625, -8.969, 21.053], [-10.267, -4.564, 21.05], [-9.742, -7.207, 21.041], [-6.178, -9.263, 23.258], [-7.198, -3.961, 23.258], [-3.627, -10.147, 23.258], [-6.688, -6.612, 23.258], [-4.647, -4.845, 23.258], [-8.729, -8.38, 23.258], [-4.137, -7.496, 23.258], [-9.749, -3.077, 23.258], [-9.239, -5.728, 23.258], [-8.218, -2.783, 25.628], [-7.708, -5.434, 25.628], [-5.668, -3.666, 25.628], [-7.198, -8.085, 25.628], [-5.157, -6.318, 25.628], [-10.77, -1.899, 25.628], [-4.647, -8.969, 25.628], [-10.259, -4.55, 25.628], [-9.749, -7.201, 25.628]]}, "work_of_adhesion_is_capped": "The calculated work to part is larger than the metal's own work of cohesion, so the work of adhesion is the latter. The work to part is the interface's, and a margin of under about 0.1 J/m² doesn't settle which would break first.", "notes_on_the_results": {"warnings": ["To fit the cell, the film's area is enlarged by over 5%. The metal's surface energy is that strained film's. The comparison with measurements used unstrained ones, so it doesn't test this one.", "The work to part, the contact angle and any cap on the work of adhesion are the strained film's too. A thick film or a drop would shed the strain, and its values would need a less strained cell."]}, "run_times": ["search of a film's placings with PET-MAD (92 atoms): 34 s on 16 vCPUs (AMD EPYC).", "r²SCAN+rVV10 relaxation of a slab, 5 runs (36 to 92 atoms): 54 to 347 s each on 16 vCPUs (AMD EPYC, Intel Xeon).", "r²SCAN+rVV10 relaxation of a metal's crystal and slab, 2 runs (2 atoms): 14 to 37 s each on 16 vCPUs (AMD EPYC, Intel Xeon)."]}